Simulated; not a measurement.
{"formula": "Rb4H2S", "space_group": "I4_1/amd", "property": "band gap under pressure", "method": {"name": "r²SCAN+rVV10, from cells of slightly less and more volume with the shape and atoms relaxed, at 0 K", "program": "dft", "known_error": "In our tests of r²SCAN on nine mostly stiff crystals without moments, the gap's dE/d ln V was on average 1.0 eV from the measured one and its dE/dP 7 meV per GPa, though a soft crystal's error per GPa can be many times that."}, "notes": ["The remaining notes are on the crystal's structure and ground state.", "The gap in r²SCAN+rVV10 is typically 20 to 30% too narrow, by our tests."], "structure": {"origin_choice": 2, "cell": {"a": 9.765, "c": 9.397}, "sites": [["Rb", "16h", 0, 0.0711, 0.6942], ["H", "8c", 0, 0, 0], ["S", "4b", 0, 0.25, 0.375]], "relaxed_in": "r²SCAN+rVV10", "starting_structure": "a calculated one from the Alexandria database"}, "values": {"gap_slope_with_pressure_meV_per_GPa": 90.4, "gap_slope_with_log_volume_eV": -1.38, "least_direct_gap_slope_with_log_volume_eV": -1.54, "hydrostatic_bulk_modulus_GPa": 15.3}, "ground_state": {"method": "r²SCAN+rVV10", "program": "dft", "energy_above_hull_meV_per_atom": 34, "band_gap_eV": 3.25, "magnetic_order": "none"}, "notes_on_the_results": {"notes": ["With 2% less and more volume (steps of 0.02 in ln V), and the shape and atoms relaxed, the pressure changes by +0.32 and −0.29 GPa, which is a bulk modulus of 15.3 GPa. Each 1% of volume changes a by 0.33% and c by 0.35%.", "The r²SCAN+rVV10 gap changes by +26 meV when squeezed and by −29 meV when stretched, so dE/d ln V is −1.38 eV and dE/dP is 90.4 meV per GPa.", "The least direct gap changes by +30 meV when squeezed and by −31 meV when stretched, so its dE/d ln V is −1.54 eV and its dE/dP is 100.6 meV per GPa."]}, "run_times": {"this_property": ["r²SCAN+rVV10 relaxation in a fixed cell, 5 runs (14 atoms, 5×5×5 k-mesh): from 4 s (1 step) to 13 s (3 steps) on 16 vCPUs, summing to 45 s.", "r²SCAN+rVV10 single point with band energies, 3 runs (14 atoms, 3×3×3 k-mesh, bands at 29 k-points): 3 to 20 s each on 16 vCPUs, summing to 31 s.", "Together these used 20 vCPU-minutes."]}}